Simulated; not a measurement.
{"formula": "Ba2PdInO6", "space_group": "Fm-3m", "property": "magnetic moments under pressure", "method": {"name": "r²SCAN, from cells of slightly less and more volume with the shape and atoms relaxed, at 0 K", "program": "dft", "known_error": "In our tests of r²SCAN on three strongly magnetic metals, the net moment's fall with pressure was within 12% of the measured one in two of them, but three times too small in YFe₂, and in 29 crystals whose d ln m/d ln V was 1 or more, another meta-GGA found no magnetic order in half, and typically differed by a factor of two in the rest."}, "notes": ["The remaining notes are on the crystal's structure and ground state.", "Without a U, r²SCAN can turn an insulating oxide or halide with moments into a metal.", "r²SCAN can give a metal moments that are too large, or that the real one lacks, and can choose the wrong order."], "caution": "The crystal's structure or ground state is in some doubt; see the notes after the results.", "values": {"log_moment_slope_with_log_volume": 0.15, "hydrostatic_bulk_modulus_GPa": 144}, "structure": {"cell": {"a": 8.227}, "sites": [["Ba", "8c", 0.25, 0.25, 0.25], ["Pd", "4a", 0, 0, 0], ["In", "4b", 0.5, 0.5, 0.5], ["O", "24e", 0.2414, 0, 0]], "relaxed_in": "r²SCAN", "starting_structure": "a calculated one from the Alexandria database"}, "ground_state": {"method": "r²SCAN", "program": "dft", "energy_above_hull_meV_per_atom": 73, "magnetic_order": "ferromagnetic"}, "notes_on_the_results": {"notes": ["With 2% less and more volume (steps of 0.02 in ln V), and the shape and atoms relaxed, in the same magnetic order, the pressure changes by +3.01 and −2.74 GPa, which is a bulk modulus of 144 GPa.", "The integral of the spin density's size, which is 0.11 μB per atom, changes by −0.29% when squeezed and by +0.31% when stretched, so d ln m/d ln V is 0.15. The net moment doesn't change.", "The remaining notes are on the crystal's structure and ground state.", "The Pd ions lie on a symmetry axis and, by a rough count from the net moment, may have their d level partly filled. Uniform strains that split it led to no clearly lower state, but no run started from a Jahn–Teller distortion that alternates from ion to ion. So r²SCAN could have missed a gap that needs such a distortion, or an order of the orbitals or charges."]}, "run_times": {"this_property": ["r²SCAN relaxation in a fixed cell, 3 runs (10 atoms, 9×9×9 k-mesh, spin-polarised): from 11 s (3 steps) to 13 s (1 step) on 16 vCPUs (Intel Xeon), summing to 36 s."]}}